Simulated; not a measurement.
{"formula": "Fe5Ge", "space_group": "P-3m1", "property": "optical response and colour of a metal", "method": {"name": "r²SCAN", "program": "dft", "known_error": "In our tests on 21 metals, its reflectance near 633 nm missed the measured one by 4 percentage points in the median, but by 19 to 28 in copper, TiN and AuAl₂, and in an earlier test by 38 in VN."}, "notes": ["The spectrum is that of independent particles, without local fields or spin–orbit coupling. The free electrons' damping isn't calculated, but taken as 0.1 eV. The transitions between bands are smeared by 0.1 eV, and their lifetimes, which would smooth peaks and dips, are left out.", "A reflectance is a flat surface's at normal incidence, and the colour is that of its mirror reflection in daylight. They and ε are means over polarisations. The film is free-standing and has that mean ε, and the sunlight is AM1.5G. The sphere is far smaller than the wavelength, and a value for a range is a mean over photon energy. The dip is the lowest clear local minimum from 390 to 750 nm, and its place is only rough.", "These are the figures of the magnetic order that is given, and can change much with that order. The plasma energy and colour can be far off if the moments are false.", "The lowest plasmon is taken as the first energy at which ε₁ rises through zero with an ε₂ under 2, or under 5 if that zero is sharp. The strongest peak of energy loss can lie far higher. Over 8 eV ε₁ often grazes zero, so the plasmon can be many eV wide, and another zero could have counted. Its energy hasn't been tested against measurement.", "The remaining notes are on the crystal's structure and ground state.", "r²SCAN puts the magnetic metals Cr, Fe and Co too low in energy beside many of their compounds, so one that has been made can seem unstable, most of all where that element is among its competing phases.", "r²SCAN can give a metal moments that are too large, or that the real one lacks, and can choose the wrong order."], "values": {"unscreened_plasma_energy_of_free_electrons_eV": 5.2, "least_unscreened_plasma_energy_over_polarisations_eV": 4.47, "polarisation_of_plasmon_and_onset": "across c", "lowest_plasmon_eV": 17.13, "interband_onset_eV": null, "reflectance_percent": {"450 nm": 48, "550 nm": 51, "633 nm": 58, "650 nm": 60}, "permittivity_at_633_nm": {"ε1": -5.6, "ε2": 17}, "dip_in_reflectance": {"wavelength_nm": 420, "reflectance_percent": 47}, "interband_ε2": {"0.5 eV": 52, "0.75 eV": 45, "1 eV": 38, "1.25 eV": 29, "1.5 eV": 26, "2 eV": 16, "3 eV": 14, "5 eV": 6.5}, "plasmonic_quality_−ε1/ε2_at_633_nm": 0.33, "colour_CIELAB": {"L*": 77, "a*": 4, "b*": 5, "C*": 6}, "sunlight_absorbed_by_an_opaque_piece_percent": 39, "daylight_through_a_10_nm_film_percent": 29, "width_of_hyperbolic_range_eV": 0.0, "absorption_of_a_small_sphere_in_water_um2_per_um3": {"400 to 700 nm": 16, "700 to 1350 nm": 4.9}, "mean_interband_ε2_from_800_to_2500_nm": 37}, "structure": {"cell": {"a": 4.07, "c": 5.004}, "sites": [["Fe", "1a", 0, 0, 0], ["Fe", "2d", "1/3", "2/3", 0.1737], ["Fe", "2d", "1/3", "2/3", 0.682], ["Ge", "1b", 0, 0, 0.5]], "relaxed_in": "r²SCAN", "starting_structure": "a calculated one from the Open Quantum Materials Database"}, "ground_state": {"method": "r²SCAN", "program": "dft", "energy_above_hull_meV_per_atom": 7, "magnetic_order": "ferromagnetic"}, "notes_on_the_results": {"notes": ["The free electrons' plasma energy is 5.20 eV (5.5 across c and 4.5 along c). The plasmon is given for light polarised across c, where the crystal conducts best. That polarisation's ε₁ first rises through zero at 2.41 eV, but with an ε₂ of 14 that is too damped to count as a plasmon. The lowest zero that is sharp, or has little loss, is the plasmon at 17.13 eV.", "Up to 8 eV, the mean ε₂ of the transitions between bands has a local peak of 6.9 at 7.0 eV. For light polarised across c, the ε₂ of the transitions between bands is already over 1 at 0.3 eV, the lowest energy that is looked at, so no onset is given. A clear window, in which it stays under 1 just above the plasmon, is looked for only where the plasmon lies under 5 eV.", "The absorption of a small sphere of it in water has no strong, clear peak between 0.5 and 5 eV, but rises to 75 μm² per μm³ by 5 eV. The sphere's plasmon needs ε₁ near −3.5 and a small ε₂.", "From 6.11 eV to 6.30 eV, ε₁ is negative for one polarisation and positive for another, and that is the widest of several such stretches. But to count as hyperbolic it has to be larger in size than ε₂ in both, and no such range is 0.05 eV wide. Within that stretch it comes nearest at 6.17 eV, where ε is 0.16 + 6.0i across c and −0.18 + 6.1i along c."]}, "run_times": {"this_property": ["r²SCAN single point with independent-particle optics (6 atoms, 1,152 k-points, 49 empty bands, spin-polarised): 38 min on 4 vCPUs (AMD EPYC)."]}}